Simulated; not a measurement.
{"formula": "InS", "space_group": "Immm", "property": "band gap", "method": {"name": "HSE06, without phonons or spin–orbit coupling, but for the values that name the coupling", "program": "dft", "known_error": "In our tests on 150 semiconductors to which it gave 1 to 4 eV, HSE06 missed the measured gap by 0.3 eV on average, and was up to about 1 eV too narrow in ionic ones."}, "notes": ["HSE06's band edges were sought on its k-mesh, at points where the ground state's bands lie at or near their edges, and where its own levels pointed to a narrower gap. So a place that symmetry doesn't fix is usually taken from those bands, and is only rough.", "Coordinates of k are in the reciprocal axes of the conventional cell."], "caution": "The crystal's structure or ground state is in some doubt; see the notes after the results.", "values": {"band_gap_eV": 2.23, "gap_type": "indirect", "valence_top_at": "near k = (0.5, 0.5, 0.5)", "conduction_bottom_at": "near k = (0, 0, 0.61)", "least_direct_gap_eV": 2.34, "least_direct_gap_at": "near k = (0, 0, 0.69)", "band_gap_with_spin_orbit_eV": 2.23}, "measured": ["Measured on InS (β, orthorhombic, Pnnm): band gap 2.07 eV (indirect).", "Measured on InS (orthorhombic, Pnnm): band gap 1.9 eV.", "Measured on InS (β, orthorhombic): smallest direct gap 2.58 eV."], "structure": {"cell": {"a": 3.902, "b": 5.578, "c": 9.54}, "sites": [["In", "4i", 0, 0, 0.1451], ["S", "4j", 0.5, 0, 0.312]], "relaxed_in": "r²SCAN+rVV10", "starting_structure": "a calculated one from the Alexandria database"}, "ground_state": {"method": "r²SCAN+rVV10", "program": "dft", "energy_above_hull_meV_per_atom": 21, "band_gap_eV": 1.76, "magnetic_order": "none"}, "notes_on_the_results": {"notes": ["Spin–orbit coupling doesn't change the gap in r²SCAN on this structure, and so is taken not to change HSE06's.", "The remaining notes are on the crystal's structure and ground state.", "The crystal's relaxation began in space group C2/m with 4 atoms in the primitive cell, and ended within 0.03 Å of the higher symmetry of space group Immm.", "The crystal's strongest bonds, judged by their lengths, formed layers before its relaxation, and now form a three-dimensional network.", "The crystal lies 21 meV per atom above another structure of this formula, a measured one (COD 1540925) in space group Pnnm."]}, "run_times": {"this_property": ["HSE06 single point with band energies (4 atoms, 80 k-points, bands at 6 k-points): 12 s on 16 vCPUs (AMD EPYC).", "r²SCAN single point, 2 runs (4 atoms): 4 s (80 k-points) and 6 s (384 k-points) on 4 vCPUs (AMD EPYC).", "r²SCAN single point with band energies, 3 runs (4 atoms, 80 k-points): from 4 s (bands at 22 k-points) to 7 s (bands at 164 k-points) on 4 vCPUs (AMD EPYC), summing to 16 s.", "r²SCAN+SOC single point with band energies (4 atoms, 80 k-points, with a search for the band edges over many further k-points): 7 s on 16 vCPUs (AMD EPYC).", "Together these used 6.8 vCPU-minutes.", "Of these, the runs added for a study of the band edges with spin–orbit coupling (methods run: r²SCAN, r²SCAN+SOC) used 3.6 vCPU-minutes.", "A calculation may also rest on runs that weren't added for it."]}}